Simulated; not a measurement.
{"formula": "TlPO3", "space_group": "P2_1/c", "property": "electronic permittivity and Born charges", "method": {"name": "HSE06 perturbation theory, with the ions held, on the structure from r²SCAN", "program": "dft", "known_error": "In our tests of HSE06 on 19 crystals without moments, the electronic permittivity was typically 2% from the measured one, and at worst 35% too low."}, "notes": ["The indices and the reflectance, at normal incidence, hold well below the gap and above the vibrations, and the polarisability is by Clausius and Mossotti's relation. A single permittivity is a mean over directions, and the single index and the reflectance follow from the mean electronic permittivity. The principal indices are listed lowest first, and the birefringence is their spread.", "Tensors have x along a and y in the plane of a and b, and a Born tensor is that of the atom at its site's listed position, with a row for each direction of the field. An element's sites are numbered in the structure's order.", "The structure's stability wasn't tested in HSE06.", "The values leave out spin–orbit coupling.", "The remaining notes are on the crystal's structure and ground state.", "The gap in r²SCAN is typically 20 to 30% too narrow, by our tests.", "With spin–orbit coupling a gap in r²SCAN is usually too narrow, so it needn't be nearer the real one than the gap without."], "caution": "Some of these results are doubtful; see the notes after them.", "structure": {"cell": {"a": 6.299, "b": 4.273, "c": 13.092, "beta": 111.49}, "sites": [["Tl", "4e", 0.1861, 0.1615, 0.4103], ["P", "4e", 0.3585, 0.5068, 0.6819], ["O", "4e", 0.1457, 0.139, 0.1852], ["O", "4e", 0.3612, 0.6555, 0.5796], ["O", "4e", 0.4362, 0.7446, 0.282]], "relaxed_in": "r²SCAN", "starting_structure": "a calculated one from the Open Quantum Materials Database"}, "values": {"electronic_permittivity": 3.09, "refractive_index": 1.76, "principal_refractive_indices": [1.732, 1.764, 1.778], "birefringence": 0.046, "reflectance_below_the_gap": 0.076, "electronic_polarisability_Å3_per_formula_unit": 8.04, "electronic_permittivity_tensor": [[3.15, 0, -0.02], [0, 3.0, 0], [-0.02, 0, 3.12]], "born_charges_e": [{"site": "Tl", "mean": 1.75, "tensor": [[1.72, 0, 0.05], [0.03, 1.69, 0.09], [0.05, 0.01, 1.85]]}, {"site": "P", "mean": 3.6, "tensor": [[3.61, 0.42, 0.03], [-0.41, 3.62, 0.14], [0.05, -0.32, 3.58]]}, {"site": "O1", "mean": -1.75, "tensor": [[-2.21, 0.37, 0.05], [0.13, -1.48, -0.12], [-0.08, -0.12, -1.56]]}, {"site": "O2", "mean": -1.72, "tensor": [[-1.58, -0.3, 0.19], [-0.25, -1.49, 0.17], [0.33, 0.36, -2.08]]}, {"site": "O3", "mean": -1.89, "tensor": [[-1.53, 0.62, -0.33], [0.8, -2.34, 1.0], [-0.35, 0.81, -1.78]]}]}, "ground_state": {"method": "r²SCAN", "program": "dft", "energy_above_hull_meV_per_atom": 0, "magnetic_order": "none"}, "notes_on_the_results": {"notes": ["Those differ slightly, which adds to the error of any difference between the runs, and can by itself fail a check.", "The field's k-mesh was a little too coarse. So HSE06's response is corrected by two thirds of the change that r²SCAN shows from that mesh to a converged one, since HSE06's electronic permittivity changed by about that share in our tests. Uncorrected, the mean electronic permittivity is 3.06."]}, "run_times": {"this_property": ["HSE06 single point (20 atoms, 8 k-points): 12 s on 16 vCPUs (AMD EPYC).", "HSE06 DFPT permittivity and Born charges with their ground state (20 atoms, 8 k-points): 6.9 min on 16 vCPUs (AMD EPYC).", "r²SCAN DFPT permittivity and Born charges with their ground state (20 atoms, 8 k-points): 35 s on 16 vCPUs (AMD EPYC).", "r²SCAN DFPT permittivity and Born charges with their ground state (20 atoms, 36 k-points, further k-points of its own for the field's response): 19 s on 16 vCPUs (AMD EPYC).", "Together these used 2.1 vCPU-hours."]}}